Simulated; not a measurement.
{"formula": "Y6InAl2", "space_group": "Immm", "property": "plasma frequency and Fermi velocity", "method": {"name": "r²SCAN", "program": "The DFT code and BoltzTraP2 26.3.1", "known_error": "In our tests on 28 metals, its plasma frequencies missed the measured ones by 13% in the median and were mostly too high, most of all in the magnets Fe and FeSn, at 1.7 and 2.6 times the measured."}, "notes": ["BoltzTraP2 interpolated the bands from 476 irreducible k-points. The sums over the Fermi surface are at 300 K, without spin–orbit coupling. The plasma frequency is Drude's, unscreened. All electrons are taken to have one mean free path λ, which isn't calculated. Correlations that make electrons heavier are left out."], "values": {"plasma_frequency_eV": 1.31, "rms_fermi_velocity_1e5_m_per_s": 1.87, "resistivity_times_mean_free_path_1e-16_ohm_m2": 58.2, "lowest_plasma_frequency_eV": 1.28, "highest_plasma_frequency_eV": 1.35, "resistivity_times_mean_free_path_along_best_axis_1e-16_ohm_m2": 54.9, "resistivity_times_mean_free_path_along_worst_axis_1e-16_ohm_m2": 61.2}, "structure": {"cell": {"a": 9.725, "b": 9.85, "c": 10.724}, "sites": [["Y", "8l", 0, 0.295, 0.3205], ["Y", "8m", 0.2003, 0, 0.2422], ["Y", "8n", 0.1825, 0.2747, 0], ["In", "2a", 0, 0, 0], ["In", "2c", 0.5, 0.5, 0], ["Al", "4e", 0.3567, 0, 0], ["Al", "4j", 0.5, 0, 0.3796]], "relaxed_in": "r²SCAN", "starting_structure": "a calculated one from the Alexandria database"}, "ground_state": {"method": "r²SCAN", "program": "dft", "energy_above_hull_meV_per_atom": 11, "magnetic_order": "none"}, "notes_on_the_results": {"notes": ["The plasma frequency is 1.35 eV along a, 1.29 along b and 1.28 along c, with a root mean square of 1.31. On their own k-mesh, these sums have 0.54 states per eV and atom at the Fermi level.", "The resistivity times λ is 54.9 × 10⁻¹⁶ Ω m² along b, 58.7 along a and 61.2 along c, with a harmonic mean of 58.2."]}, "run_times": {"this_property": ["r²SCAN single point with band energies, 7 runs (18 atoms, 96 k-points): from 16 s (bands at 38 k-points) to 47 s (bands at 320 k-points) on 16 vCPUs (AMD EPYC), summing to 4.1 min.", "BoltzTraP2, band interpolation and Boltzmann transport, 4 runs (18 atoms, 11 bands): from 3 s (38 irreducible k-points) to 4 s (476 irreducible k-points) on 4 vCPUs (AMD EPYC), summing to 15 s.", "Together these used 67 vCPU-minutes."]}}